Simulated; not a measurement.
{"formula": "AgCuHfSe3", "space_group": "Cmcm", "property": "orbital make-up of the electronic states", "method": {"name": "r²SCAN, with Löwdin's projections of the states", "program": "our DFT code", "known_error": "In our tests on 61 crystals, our DFT code and VASP agreed within 0.05 eV on a centre and 1 point on a share nine times in ten, but another choice of orbitals often changes a share by 10 to 60% of itself, and typically moves a centre by 0.1 eV, or by 0.3 for an early metal's d and 0.7 for a metal's p."}, "notes": ["Our DFT code projects the states on free atoms' orbitals, made orthogonal by Löwdin's method, and our own script averages over energy, so counts and shares are approximate.", "A shell's centre is the mean energy of the middle 80% of its filled states, over all its element's atoms, and its marks are the means around their 10% and 90% points. Its count includes its share of the bonds, so a formally empty shell has one too.", "Energies are from the valence-band top, and states are counted down to −12 eV, or −17 for Hf 5d and Se 4p. A shell may have gaps between its marks, so its centre is a mean and needn't be a level. Weight in a distant band can pull a mark far out, and the centre too.", "The shares of the highest filled and the lowest empty state are means over any states that are degenerate with them. Those within 0.3 eV can differ, since a flatter band nearby can outweigh that state.", "The rest of the states lies in shells that aren't named, such as most elements' outer s, or in no orbital, as between the atoms. Most metals' empty p shells aren't projected on, so their neighbours' counts and shares take in part of that weight.", "These states are calculated without spin–orbit coupling, which would split Hf 5d and Se 4p.", "The remaining notes are on the crystal's structure and ground state.", "r²SCAN puts Cu's and Ag's filled d levels too high, so such a compound's gap is typically 0.6 to 1.1 eV too narrow, and can close."], "values": {"filled_shells": {"Ag 4d": {"electrons_per_atom": 9.9, "centre_eV": -3.92, "lower_mark_eV": -4.8, "upper_mark_eV": -2.7}, "Cu 3d": {"electrons_per_atom": 9.7, "centre_eV": -2.7, "lower_mark_eV": -4.2, "upper_mark_eV": -1.3}, "Hf 5d": {"electrons_per_atom": 2.8, "centre_eV": null, "lower_mark_eV": null, "upper_mark_eV": -1.4}, "Se 4p": {"electrons_per_atom": 4.7, "centre_eV": -3.53, "lower_mark_eV": -5.6, "upper_mark_eV": -1.1}}, "shares_within_0.3_eV_of_the_valence_band_top_percent": {"Se 4p": 66, "Cu 3d": 26, "Hf 5d": 4, "Ag 4d": 2, "the rest": 2}, "shares_within_0.3_eV_of_the_conduction_band_bottom_percent": {"Hf 5d": 73, "Se 4p": 13, "Cu 3d": 1, "Ag 4d": 1, "the rest": 12}, "shares_of_the_highest_filled_state_percent": {"Se 4p": 73, "Cu 3d": 24, "Ag 4d": 2, "the rest": 1}, "shares_of_the_lowest_empty_state_percent": {"Hf 5d": 73, "Se 4p": 9, "Ag 4d": 1, "the rest": 18}}, "structure": {"cell": {"a": 3.771, "b": 12.986, "c": 10.145}, "sites": [["Ag", "4c", 0, 0.2295, 0.25], ["Cu", "4c", 0, 0.5352, 0.25], ["Hf", "4a", 0, 0, 0], ["Se", "4c", 0, 0.9133, 0.25], ["Se", "8f", 0, 0.3608, 0.555]], "relaxed_in": "r²SCAN", "starting_structure": "a calculated one from the Open Quantum Materials Database"}, "ground_state": {"method": "r²SCAN", "program": "our DFT code", "energy_above_hull_meV_per_atom": 60, "magnetic_order": "none"}, "notes_on_the_results": {"notes": ["Part of Hf 5d lies far down, among the s bands, which pull its lower mark down to −10.9 eV, and can pull its centre too, which comes out at −3.99 eV, so neither is given as a value."]}, "run_times": {"this_property": ["Our DFT code, r²SCAN single point with density of states (12 atoms, 192 k-points, 1,350-point k-mesh for the density of states): 53 s on 16 vCPUs (AMD EPYC)."]}}